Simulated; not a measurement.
{"formula": "Y5Rh2In", "space_group": "I4/mcm", "property": "Bader charges", "method": {"name": "r²SCAN, with Bader's analysis of the density", "program": "our DFT code", "known_error": "In our tests on over 100 crystals, our DFT code's and VASP's mean charges of an element differed by 0.01 e in the median, and by about 0.3 e at most, in perchlorates, where our DFT code's match a calculation with all the electrons."}, "notes": ["A Bader charge is not an oxidation state: in a salt it's usually smaller, and in an alloy it also counts how the atoms share the space.", "Our own script averages the atoms' charges, and gives any maximum of the density on a bond between two like atoms of a non-metal or metalloid to those atoms.", "Electrons between the atoms, as in an electride, count as an atom's unless the density has a maximum there."], "caution": "The crystal's structure or ground state is in some doubt; see the notes after the results.", "structure": {"cell": {"a": 7.763, "c": 13.592}, "sites": [["Y", "4c", 0, 0, 0], ["Y", "16l", 0.1592, 0.6592, 0.1349], ["Rh", "8h", 0.3602, 0.8602, 0], ["In", "4a", 0, 0, 0.25]], "relaxed_in": "r²SCAN", "starting_structure": "a calculated one from the Alexandria database"}, "values": {"mean_charges_e": {"Y": 1.41, "Rh": -2.34, "In": -2.32}, "mean_basin_volumes_Å3": {"Y": 19.1, "Rh": 32.1, "In": 44.6}, "electrons_outside_the_atoms_per_formula_unit": 0.04}, "ground_state": {"method": "r²SCAN", "program": "our DFT code", "energy_above_hull_meV_per_atom": 17, "magnetic_order": "ferromagnetic", "kind_of_order_is_decided_in_this_method": false}, "notes_on_the_results": {"notes": ["The density has maxima away from the nuclei, whose 0.04 electrons per formula unit belong to no atom.", "The remaining notes are on the crystal's structure and ground state.", "The magnetic order is undecided, since a rougher run with opposed spins, which are slight within the atomic spheres, ended near or below parallel spins and wasn't followed up. DFT often gives a metal weak moments that the real one lacks, so this one's may not be real."]}, "run_times": {"this_property": ["Our DFT code, r²SCAN single point with Bader charges (16 atoms, 245 k-points, spin-polarised): 57 s on 16 vCPUs (AMD EPYC)."]}}